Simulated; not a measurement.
{"formula": "Ca3LaGa2", "space_group": "Pmc2_1", "property": "plasma frequency and Fermi velocity", "method": {"name": "r²SCAN", "program": "The DFT code and BoltzTraP2 26.3.1", "known_error": "In our tests on 28 metals, its plasma frequencies missed the measured ones by 13% in the median and were mostly too high, most of all in the magnets Fe and FeSn, at 1.7 and 2.6 times the measured."}, "notes": ["BoltzTraP2 interpolated the bands from 693 irreducible k-points. The sums over the Fermi surface are at 300 K, without spin–orbit coupling. The plasma frequency is Drude's, unscreened. All electrons are taken to have one mean free path λ, which isn't calculated. Correlations that make electrons heavier are left out."], "structure": {"cell": {"a": 5.057, "b": 9.498, "c": 7.406}, "sites": [["Ca", "2a", 0, 0.0721, 0], ["Ca", "2a", 0, 0.3127, 0.3666], ["Ca", "2b", 0.5, 0.1706, 0.6821], ["La", "2b", 0.5, 0.4383, 0.0475], ["Ga", "2a", 0, 0.3654, 0.7872], ["Ga", "2b", 0.5, 0.1471, 0.2575]], "relaxed_in": "r²SCAN", "starting_structure": "a calculated one from the Alexandria database"}, "values": {"plasma_frequency_eV": 1.73, "rms_fermi_velocity_1e5_m_per_s": 2.0, "resistivity_times_mean_free_path_1e-16_ohm_m2": 36.2, "lowest_plasma_frequency_eV": 1.48, "highest_plasma_frequency_eV": 1.89, "resistivity_times_mean_free_path_along_best_axis_1e-16_ohm_m2": 30.8, "resistivity_times_mean_free_path_along_worst_axis_1e-16_ohm_m2": 41.8}, "ground_state": {"method": "r²SCAN", "program": "dft", "energy_above_hull_meV_per_atom": 43, "magnetic_order": "none"}, "notes_on_the_results": {"notes": ["The plasma frequency is 1.89 eV along c, 1.78 along b and 1.48 along a, with a root mean square of 1.73. On their own k-mesh, these sums have 0.85 states per eV and atom at the Fermi level.", "The resistivity times λ is 30.8 × 10⁻¹⁶ Ω m² along c, 37.7 along b and 41.8 along a, with a harmonic mean of 36.2."]}, "run_times": {"this_property": ["r²SCAN single point with band energies, 7 runs (12 atoms, 120 k-points): from 17 s (bands at 48 k-points) to 55 s (bands at 693 k-points) on 16 vCPUs (AMD EPYC), summing to 4.1 min.", "BoltzTraP2, band interpolation and Boltzmann transport, 4 runs (12 atoms, 8 bands): from 2 s (48 irreducible k-points) to 4 s (693 irreducible k-points) on 4 vCPUs (AMD EPYC), summing to 11 s.", "Together these used 66 vCPU-minutes."]}}